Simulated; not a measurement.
{"formula": "BaNd2CoO5", "space_group": "Immm", "property": "phonon spectrum", "method": {"name": "harmonic phonons by finite displacements in r²SCAN+U", "program": "Our DFT code for the forces and phonopy 4.13 for the interpolation, with our own scripts for the force constants and sums", "known_error": "In our tests of r²SCAN, 11 of 136 crystals with a measured structure had an imaginary mode, and in 7 crystals whose lowest mode was at 20i to 73i cm⁻¹, VASP's lay within 9 cm⁻¹ of it."}, "notes": ["The force constants are from frozen waves at 6 distinct wavevectors, on a superlattice that is at least 7 Å across.", "Its magnetic state has less symmetry than its space group, as has any distortion that comes with it, which can split modes, and where it makes two kinds of one named point, the softer is listed.", "The LO–TO splitting is from Born charges and ε∞ found by perturbation theory in our DFT code with PBEsol+U, on the crystal as relaxed in PBEsol+U, with a U of 3.32 eV on Co, so the longitudinal modes and the highest frequency are less sure than the rest.", "The optical frequencies at Γ are without the shift of the longitudinal modes.", "The zone's boundary is listed only where a wave doubles the cell.", "The dispersion's lines are in the reciprocal axes of the conventional cell, and run from Γ up to the wave that doubles the primitive cell. A point with * is interpolated, which is least sure for the lowest branches, and can make a real mode imaginary. At ζ = 0 the longitudinal modes have their shift for that direction. On a superlattice under 10 Å across, a low mode with * can be off by half or more, as one was in our test of HfVGe. The moments make some equivalent directions unlike. Each line is only one of those, and its indices don't say which.", "A negative frequency is an imaginary one.", "Wavevectors q are in the reciprocal axes of the conventional cell.", "Our tests of these vibrations against measurement had no crystal with a partly filled 4f shell in the core.", "The remaining notes are on the crystal's structure and ground state.", "Nd is calculated as trivalent, with its 4f electrons held in the core, so their moment and levels are left out. Its PAW file is pslibrary's, regenerated with an added f projector that was set by agreement with VASP.", "In our tests on oxides, the gap in r²SCAN with a U missed measured ones by 0.5 eV on average, and was about as often too wide as too narrow.", "r²SCAN+U can choose the wrong magnetic order, or give one to a crystal that really has none."], "caution": "Some of these results are doubtful; see the notes after them.", "values": {"has_imaginary_modes": true, "most_imaginary_frequency_cm-1": -55, "most_imaginary_at": "Γ", "highest_frequency_cm-1": 744, "optical_frequencies_at_gamma_cm-1": [-55, 14, 97, 102, 126, 140, 173, 176, 177, 196, 209, 248, 254, 287, 293, 307, 319, 360, 370, 406, 411, 486, 543, 710], "highest_longitudinal_frequency_at_gamma_cm-1": 744, "frequencies_at_zone_boundary_cm-1": {"q = (0, 0, 1)": [-34, 7, 56, 78, 90, 108, 113, 118, 140, 142, 173, 174, 190, 195, 238, 253, 280, 298, 315, 326, 383, 411, 440, 457, 519, 569, 711], "q = (0, 1/2, 1/2)": [10, 26, 72, 77, 92, 100, 109, 130, 147, 168, 173, 178, 197, 257, 264, 281, 302, 306, 311, 323, 385, 400, 432, 439, 531, 537, 711], "q = (1/2, 0, 1/2)": [62, 73, 77, 95, 104, 127, 138, 138, 140, 152, 175, 201, 216, 236, 280, 282, 300, 319, 344, 349, 354, 367, 409, 417, 500, 517, 710], "q = (1/2, 1/2, 0)": [69, 71, 77, 98, 108, 124, 136, 141, 151, 158, 193, 212, 237, 241, 276, 293, 316, 328, 332, 366, 377, 382, 405, 412, 471, 511, 710]}, "dispersion_cm-1": {"(ζ, 0, 0)": {"ζ = 0": [-55, 0, 0, 0, 47, 97, 102, 126, 140, 173, 177, 196, 202, 209, 248, 254, 287, 307, 319, 360, 370, 406, 411, 439, 486, 543, 744], "ζ = 1/2*": [62, 72, 72, 96, 117, 126, 134, 142, 145, 146, 180, 190, 212, 243, 265, 299, 299, 320, 343, 347, 354, 368, 403, 426, 492, 521, 710], "ζ = 1": [-34, 7, 56, 78, 90, 108, 113, 118, 140, 142, 173, 174, 190, 195, 238, 253, 280, 298, 315, 326, 383, 411, 440, 457, 519, 569, 711]}, "(0, ζ, 0)": {"ζ = 0": [-37, 0, 0, 0, 14, 97, 121, 126, 145, 173, 176, 177, 196, 209, 248, 287, 293, 307, 319, 319, 370, 406, 411, 486, 504, 543, 710], "ζ = 1/2*": [10, 63, 71, 73, 82, 93, 100, 126, 164, 169, 173, 185, 185, 258, 258, 278, 302, 307, 308, 325, 390, 403, 422, 446, 533, 533, 711], "ζ = 1": [-34, 7, 56, 78, 90, 108, 113, 118, 140, 142, 173, 174, 190, 195, 238, 253, 280, 298, 315, 326, 383, 411, 440, 457, 519, 569, 711]}, "(0, 0, ζ)": {"ζ = 0": [-55, 0, 0, 0, 14, 102, 107, 126, 140, 173, 176, 177, 209, 212, 248, 254, 287, 293, 319, 360, 370, 380, 411, 486, 520, 550, 710], "ζ = 1/2*": [-45, 10, 33, 51, 76, 101, 102, 121, 128, 171, 174, 180, 202, 204, 243, 250, 283, 296, 317, 335, 381, 398, 424, 472, 520, 561, 711], "ζ = 1": [-34, 7, 56, 78, 90, 108, 113, 118, 140, 142, 173, 174, 190, 195, 238, 253, 280, 298, 315, 326, 383, 411, 440, 457, 519, 569, 711]}}, "density_of_states": {"bin_width_cm-1": 40, "percent_of_modes": [2, 9, 11, 12, 9, 5, 8, 10, 7, 7, 6, 2, 4, 3, 0, 0, 0, 2, 1], "percent_imaginary": 0.9}, "mean_frequency_cm-1": null, "zero_point_energy_meV_per_atom": null, "vibrational_entropy_J_per_K_mol_atoms": null, "isochoric_heat_capacity_J_per_K_mol_atoms": null}, "structure": {"cell": {"a": 3.818, "b": 5.963, "c": 11.87}, "sites": [["Ba", "2a", 0, 0, 0], ["Nd", "4j", 0.5, 0, 0.2971], ["Co", "2c", 0.5, 0.5, 0], ["O", "2d", 0.5, 0, 0.5], ["O", "8l", 0, 0.2428, 0.3543]], "relaxed_in": "r²SCAN+U (U = 2.3 eV on Co)", "starting_structure": "a measured one from the Crystallography Open Database"}, "ground_state": {"method": "r²SCAN+U", "program": "our DFT code", "energy_above_hull_meV_per_atom": 0, "magnetic_order_without_4f_moments": "antiferromagnetic"}, "notes_on_the_results": {"notes": ["There are imaginary modes at 2 of the 6 wavevectors that were calculated. The lowest calculated mode is 55i cm⁻¹ at Γ. It has 39% of its kinetic energy on O, 26% on Co, 19% on Ba and 17% on Nd, and moves the atoms mostly along b. O moves furthest. So the crystal would distort at 0 K, unless zero-point motion prevents it. Heat can make such a structure stable, which harmonic phonons can't show.", "The sums over the modes don't count as values, since they need every mode to be real. With every imaginary mode, which is 0.9% of all, taken as a real one of the same size, the sums over the zone give a mean frequency of 260 cm⁻¹, a zero-point energy of 48.4 meV per atom, and at 298 K an entropy of 27.2 and a heat capacity of 21.3 J/(K·mol of atoms). The lowest gap in the spectrum runs from 569 to 709 cm⁻¹.", "The forces are those of its calculated antiferromagnetic order at 0 K."]}, "run_times": {"this_property": ["Our DFT code, r²SCAN+U single point, 82 runs (spin-polarised): from 22 s (18 atoms, 96 k-points) to 1.8 min (36 atoms, 48 k-points) on 16 vCPUs, summing to 96 min.", "Our DFT code, PBEsol+U single point, 4 runs (18 atoms, spin-polarised): from 12 s (30 k-points, light settings) to 18 s (36 k-points) on 4 vCPUs (AMD EPYC), summing to 58 s.", "Our DFT code, PBEsol+U single point (18 atoms, 162 k-points, spin-polarised): 30 s on 16 vCPUs (AMD EPYC).", "Our DFT code, PBEsol+U search for the lowest filling of the orbitals, 2 runs (18 atoms, 12 k-points, spin-polarised, light settings): 7 to 27 s each on 4 vCPUs (AMD EPYC).", "Our DFT code, PBEsol+U relaxation (18 atoms, 36 k-points, spin-polarised, 7 steps): 41 s on 16 vCPUs (AMD EPYC).", "Our DFT code, PBEsol+U single point with band energies, 3 runs (18 atoms, 162 k-points, spin-polarised): from 18 s (bands at 33 k-points) to 29 s (bands at 107 k-points) on 16 vCPUs (AMD EPYC), summing to 65 s.", "Our DFT code, PBEsol+U DFPT permittivity and Born charges with their ground state (18 atoms, 60 k-points, 96-point k-mesh for the field's response in a reduced basis, spin-polarised): 4.0 min on 16 vCPUs (AMD EPYC).", "phonopy, phonon spectrum and thermal properties from given force constants (9 atoms): 3 s on 4 vCPUs (AMD EPYC).", "phonopy, phonon density of states from given force constants (9 atoms): 2 s on 4 vCPUs (AMD EPYC).", "phonopy, phonon dispersion from given force constants (9 atoms): 2 s on 4 vCPUs (AMD EPYC).", "Together these used 27 vCPU-hours."]}}